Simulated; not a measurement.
{"formula": "FeNi4", "space_group": "Immm", "property": "magnetic moments under pressure", "method": {"name": "r²SCAN, from cells of slightly less and more volume with the shape and atoms relaxed, at 0 K", "program": "dft", "known_error": "In our tests of r²SCAN on three strongly magnetic metals, the net moment's fall with pressure was within 12% of the measured one in two of them, but three times too small in YFe₂, and in 29 crystals whose d ln m/d ln V was 1 or more, another meta-GGA found no magnetic order in half, and typically differed by a factor of two in the rest."}, "notes": ["The remaining notes are on the crystal's structure and ground state.", "Another structure of this formula, one from Alexandria in space group I4/m, lies 8 meV per atom below the crystal.", "r²SCAN puts the magnetic metals Cr, Fe and Co too low in energy beside many of their compounds, so one that has been made can seem unstable, most of all where that element is among its competing phases.", "r²SCAN can give a metal moments that are too large, or that the real one lacks, and can choose the wrong order."], "values": {"log_moment_slope_with_log_volume": 0.58, "hydrostatic_bulk_modulus_GPa": 211}, "structure": {"cell": {"a": 2.477, "b": 3.497, "c": 12.428}, "sites": [["Fe", "2a", 0, 0, 0], ["Ni", "4i", 0, 0, 0.2015], ["Ni", "4i", 0, 0, 0.3988]], "relaxed_in": "r²SCAN", "starting_structure": "a calculated one from the Alexandria database"}, "ground_state": {"method": "r²SCAN", "program": "dft", "energy_above_hull_meV_per_atom": 52, "magnetic_order": "ferromagnetic"}, "notes_on_the_results": {"notes": ["With 2% less and more volume (steps of 0.02 in ln V), and the shape and atoms relaxed, in the same magnetic order, the pressure changes by +4.41 and −4.01 GPa, which is a bulk modulus of 211 GPa. Each 1% of volume changes a by 0.35%, b by 0.29% and c by 0.36%.", "The integral of the spin density's size, which is 1.36 μB per atom, changes by −1.16% when squeezed and by +1.15% when stretched, so d ln m/d ln V is 0.58. The net moment changes by −0.055 and +0.054 μB per formula unit."]}, "run_times": {"this_property": ["r²SCAN relaxation in a fixed cell, 8 runs (5 atoms, 1,620 k-points, spin-polarised): from 13 s (1 step) to 23 s (3 steps) on 16 vCPUs (AMD EPYC), summing to 2.3 min."]}}